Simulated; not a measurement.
{"formula": "BaCa5As4", "space_group": "C2/m", "property": "lattice thermal conductivity", "of": {"temperature_K": 300}, "method": {"name": "harmonic phonons by finite displacements in r²SCAN+rVV10", "program": "Our DFT code for the forces and phonopy 4.13 for the interpolation, with our own scripts for the force constants and sums", "known_error": "In our tests of r²SCAN, 11 of 136 crystals with a measured structure had an imaginary mode, and in 7 crystals whose lowest mode was at 20i to 73i cm⁻¹, VASP's lay within 9 cm⁻¹ of it."}, "caution": "Some of these results are doubtful; see the notes after them.", "structure": {"cell": {"a": 17.552, "b": 4.68, "c": 7.497, "beta": 95.04}, "sites": [["Ba", "2a", 0, 0, 0], ["Ca", "2c", 0, 0, 0.5], ["Ca", "4i", 0.3252, 0, 0.0096], ["Ca", "4i", 0.336, 0, 0.5205], ["As", "4i", 0.1915, 0, 0.2427], ["As", "4i", 0.4529, 0, 0.2686]], "relaxed_in": "r²SCAN+rVV10", "starting_structure": "a calculated one from the Alexandria database"}, "values": {"conductivity_W_per_m_K": null}, "ground_state": {"method": "r²SCAN+rVV10", "program": "our DFT code", "energy_above_hull_meV_per_atom": 107, "magnetic_order": "none"}, "notes_on_the_results": {"notes": ["No conductivity was calculated, since the Boltzmann equation needs every phonon to be real.", "There are imaginary modes at 3 of the 6 wavevectors that were calculated. The lowest calculated mode is 45i cm⁻¹ at Γ. It has 65% of its kinetic energy on Ca, 20% on Ba and 14% on As. Ca moves furthest. So the crystal would distort at 0 K, unless zero-point motion prevents it. Heat can make such a structure stable, which harmonic phonons can't show.", "The remaining notes are on the crystal's structure and ground state.", "At its size, the gap in r²SCAN+rVV10 is typically 20 to 40% too narrow, by our tests, and can be under half the real one."]}, "run_times": {"this_property": ["Our DFT code, r²SCAN+rVV10 single point (10 atoms, 120 k-points): 29 s on 4 vCPUs (Intel Xeon).", "Our DFT code, r²SCAN+rVV10 single point, 89 runs: from 11 s (10 atoms, 120 k-points) to 94 s (20 atoms, 60 k-points) on 16 vCPUs, summing to 64 min.", "Our DFT code, r²SCAN DFPT permittivity and Born charges with their ground state (10 atoms, 100 k-points, 540-point k-mesh for the density and further k-points of its own for the field's response): 2.6 min on 16 vCPUs (Intel Xeon).", "phonopy, phonon spectrum and thermal properties from given force constants (10 atoms): 3 s on 4 vCPUs (AMD EPYC).", "phonopy, phonon density of states from given force constants (10 atoms): 2 s on 4 vCPUs (AMD EPYC).", "Together these used 18 vCPU-hours."]}}